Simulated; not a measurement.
{"formula": "CaSc3Ni8", "space_group": "R3m", "property": "orbital make-up of the electronic states", "method": {"name": "r²SCAN, with Löwdin's projections of the states", "program": "our DFT code", "known_error": "In our tests on 61 crystals, our DFT code and VASP agreed within 0.05 eV on a centre and 1 point on a share nine times in ten, but another choice of orbitals often changes a share by 10 to 60% of itself, and typically moves a centre by 0.1 eV, or by 0.3 for an early metal's d and 0.7 for a metal's p."}, "notes": ["Our DFT code projects the states on free atoms' orbitals, made orthogonal by Löwdin's method, and our own script averages over energy, so counts and shares are approximate.", "A shell's centre is the mean energy of the middle 80% of its filled states, over all its element's atoms, and its marks are the means around their 10% and 90% points. Its count includes its share of the bonds, so a formally empty shell has one too.", "Energies are from the Fermi level, and states are counted down to −12 eV, or −17 for Sc 3d. A shell may have gaps between its marks, so its centre is a mean and needn't be a level. Weight in a distant band can pull a mark far out, and the centre too.", "Densities of states are of both spins, and are converged to about 5%, except beside narrow peaks and in dips. Those at the Fermi level are averaged over about 0.1 eV, so beside a steep edge they take in its tail.", "The rest of the states lies in shells that aren't named, such as most elements' outer s, or in no orbital, as between the atoms. Most metals' empty p shells aren't projected on, so their neighbours' counts and shares take in part of that weight.", "The empty d shell of Ca is projected on for the shares, and not for the counts.", "The d shells of Ca and Sc are wide enough to take in part of the neighbours' states, so their weight in the filled states and at the Fermi level can be too high."], "values": {"filled_shells": {"Sc 3d": {"electrons_per_atom": 2.0, "centre_eV": -2.26, "lower_mark_eV": -4.2, "upper_mark_eV": -0.4}, "Ni 3d": {"electrons_per_atom": 8.9, "centre_eV": -1.96, "lower_mark_eV": -3.3, "upper_mark_eV": -0.7}}, "states_at_the_fermi_level_per_eV_per_atom": 0.61, "mean_states_per_eV_per_atom_in_ranges_from_the_fermi_level": {"−1.5 to 0 eV": 1.58, "−0.3 to 0 eV": 1.15, "0 to 0.3 eV": 0.5, "0 to 1.5 eV": 0.85}, "shares_at_the_fermi_level_percent": {"Ni 3d": 66, "Sc 3d": 14, "Ca 3d": 2, "the rest": 17}, "states_at_the_fermi_level_per_eV_per_atom_of_its_element": {"Ca 3d": 0.17, "Sc 3d": 0.35, "Ni 3d": 0.61}}, "structure": {"cell": {"a": 4.885, "c": 23.943}, "sites": [["Ca", "3a", 0, 0, 0], ["Sc", "3a", 0, 0, 0.1257], ["Sc", "3a", 0, 0, 0.5004], ["Sc", "3a", 0, 0, 0.6243], ["Ni", "3a", 0, 0, 0.3126], ["Ni", "3a", 0, 0, 0.8128], ["Ni", "9b", 0.1653, 0.8347, 0.3984], ["Ni", "9b", 0.1684, 0.8316, 0.894]], "relaxed_in": "r²SCAN", "starting_structure": "a calculated one from the Alexandria database"}, "ground_state": {"method": "r²SCAN", "program": "our DFT code", "energy_above_hull_meV_per_atom": 20, "magnetic_order": "none"}, "notes_on_the_results": {"notes": ["Within 1.5 eV of the Fermi level the density of states, per eV and atom and averaged over about 0.1 eV, is highest (3.24) at −1.10 eV. It stays above half of that from −1.33 to −0.73 eV. Within 1.5 eV of the Fermi level it is lowest (0.48) at +0.10 eV."]}, "run_times": {"this_property": ["Our DFT code, r²SCAN single point with density of states, 2 runs (12 atoms, 9×9×9 k-mesh, 16×16×16 k-mesh for the density of states): 84 to 93 s each on 16 vCPUs (AMD EPYC).", "Of these, the runs added for the analysis of the shells (methods run: r²SCAN) used 25 vCPU-minutes.", "Of these, the runs added for the analysis of the Fermi level (methods run: r²SCAN) used 22 vCPU-minutes.", "A calculation may also rest on runs that weren't added for it."]}}